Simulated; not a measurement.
{"property": "core-level binding energies and their shifts (XPS)", "surface": "Si(100)-(2×1), with one OH and one H on each dimer, and every OH on the same side of the row", "species": "Ta(NMe2)5 (pentakis(dimethylamido)tantalum), adsorbed whole. Its Ta is bonded to 1 O of the surface. It accepts 1 hydrogen bond.", "structure_from": "r²SCAN+rVV10 in our DFT code relaxed it, after a search with a learned potential. It's the lowest structure found in which the adsorbate stays whole, and its reactions, which may lead lower, weren't searched for. In that functional it lies at -0.94 eV from the clean slab and the free adsorbate.", "series": ["Core levels after adsorption of compounds of Ta on Si(100)-(2×1), with one OH and one H on each dimer, and every OH on the same side of the row, changing the ligands", "Core levels after adsorption of Ta(NMe2)5 on Si(100), changing how the surface is ended"], "slab": "The slab was cut from the bulk crystal, with 7 atomic layers and an H-capped back. The lowest 2 layers and their H are held. The best arrangements from annealing with the learned potential PET-MAD-S were at most 0.01 eV lower in DFT. Here its cell has 56 Si, 54 H, 4 O, Ta, 10 C and 5 N in all, on 1.18 nm², which makes 0.85 of the added species per nm². The clean face is metastable, as a rearranged form of a slab of 84 atoms lies about 0.8 eV lower in r²SCAN+rVV10.", "definition": "A binding energy is the energy that takes one electron out of that atom's core shell, with the other electrons relaxed and the nuclei held, as in the main line of an X-ray photoelectron spectrum (XPS). It counts from the clean face's vacuum level, with the substrate's own lines held where they are on the clean face, as spectra are aligned in practice. A measured spectrum counts from the sample's Fermi level, and so lies several eV lower, so it's the distances between the lines here, the substrate's included, that compare with one. A shift is this line less the other, so that a positive one is a higher binding energy. Its initial-state part is the change in the depth of the shell's Kohn–Sham level without a hole, and its final-state part is the rest, which is negative where the hole is better screened. Satellites, multiplets and vibrations are left out.", "method": "Plane-wave PAW DFT in VASP 6.6.1, in r²SCAN, HSE06 and PBEsol, all on that one structure, with a cutoff of 450 eV, real-space projectors, Gaussian smearing of 0.05 eV, a shifted 2×2 mesh, and the Coulomb kernel cut off across the vacuum. The PAW files are Si_GW, H, O, Ta_pv, C and N_GW. Each energy is the difference of two self-consistent total energies, with and without the hole (ΔSCF). The hole is spherical and has no spin, and the rest of the core is frozen. The runs have no spin. The electron leaves the slab. Our own classical correction turns the thin slab, with a hole in every cell, into a thick solid with one hole. It treats the hole as a charge in a layered dielectric (after Komsa and Pasquarello, Phys. Rev. Lett. 110, 095505, 2013), whose permittivity is the slab's own answer to a field in r²SCAN. With a hole the bands' fillings are held, with few or no empty bands, so VASP's warnings of too few bands and of their order are expected. The energy is minimised until a step gains under 3 meV, or for at most 16 steps (twice, if those still gain over 30), in PBEsol from the ground state's orbitals, and then in each other functional from the last one's. That aims at the state which grows out of the ground state, though where the hole pulls an empty level down, electrons can drift into it. HSE06 took one point of that mesh, plus r²SCAN's change from there to the whole mesh. Charges are Bader's, from critic2, and count the hole's own. They're only a rough guide to a shift, since a hole makes its atom's basin swell, and the border between two atoms of one element moves easily. So a species' gain of Bader electrons overstates what the hole draws from the slab, most of all where its atom is bonded to the surface. A bond here is a distance within about 0.4 Å of the sum of two covalent radii.", "scale": "The calculation gives only differences, so each functional is made to match one measured line of each element, which no shift depends on: Ta 4f7/2 at 21.6 eV from the Fermi level in tantalum (as given by the X-Ray Data Booklet), with HSE06 made to match r²SCAN on TaCl5 gas instead; N 1s at 405.52 eV in NH3 gas (as given by Jana and Herbert, 2023); C 1s at 290.84 eV in CH4 gas (as given by Wang and Chong, 2025); O 1s at 539.9 eV in H2O gas (as given by Ozaki et al., 2016); Si 2p3/2 at 107.1 eV in SiH4 gas (our estimate from the 107.3 eV that Ozaki et al., 2016 give for Si 2p, which we take for the doublet's centre). ", "known_errors": "Our lab check was on bare and ended faces of Si, Ge, diamond and SiC, small organic molecules on Si and Ge, and bare III–V faces. r²SCAN missed 31 measured shifts between two lines of one element in one sample by 0.12 eV on average, or 25% of their mean size (HSE06 by 0.12 eV and PBEsol by 0.14 eV), and by 0.6 at most, and had the right sign in 24 of the 25 of 0.2 eV or more. It missed 6 distances between lines of unlike elements by 0.17 eV on average, or 0.06% (HSE06 by 0.16 eV and PBEsol by 0.24 eV), and by 0.3 at most. In a change of those from one species or surface to another it missed by 0.23 eV, or 25% of the changes' mean size. That met our own marks. It had no case like this one, with such a species on this sort of substrate, so these values' errors may be larger. A transition metal's own line in a compound is less sure: r²SCAN missed 6 measured shifts of Ti, Cr, Fe and Co between gases by 0.45 eV on average, or 18% (HSE06 by 0.30 eV). The scale of Ta is set in a metallic crystal, and carries over to other materials less well. On such scales r²SCAN's binding energies of gases were off from measurements by -0.1 to +0.1 eV for Sn, -1.2 to -0.3 eV for Ti, -1.1 to -0.3 eV for Cr, +0.3 to +0.4 eV for Fe and +0.2 to +0.9 eV for Co (at most 0.3%), and no other element was tested. A distance between such a line and another element's has that error too, and shifts between like compounds should be surer. On the molecules by which we chose the PAW files, r²SCAN's shifts differed on average from those of all-electron PySCF, whose whole core relaxes, by 0.19 eV for Ta (6%; 3 molecules; 0.07 eV in the final-state part alone), 0.04 eV for N (1%; 8 molecules; 0.02 eV in the final-state part alone), 0.05 eV for C (1%; 10 molecules; 0.03 eV in the final-state part alone), 0.03 eV for O (2%; 8 molecules; 0.05 eV in the final-state part alone) and 0.18 eV for Si (7%; 6 molecules; 0.11 eV in the final-state part alone). In tests on a few insulators and semiconductors, a line moved by 0.03 eV on average and 0.16 at most with the holes twice as far apart, at the same coverage (21 holes, in PBEsol); by 0.03 eV on average and 0.10 at most with a thicker slab (9 holes, in PBEsol); by 0.01 eV on average and 0.08 at most with a finer k-mesh (15 holes, in PBEsol); by 0.03 eV on average and 0.13 at most with a cutoff of 600 eV and exact projectors (9 holes, in r²SCAN). No shift of a surface species from a free molecule was checked against measurements, and such a one also has the error of the face's vacuum level. The lines are for this coverage, and include the field of the species in the other cells. In three PBEsol tests outside metals, a quarter of the coverage moved a line by 0.14 to 0.37 eV, or 14 to 27% of the species' change to the vacuum level. A line also depends on its structure: bonds 0.02 Å shorter moved one molecule's Hf 4f by 0.22 eV.", "substrate": {"about": "Its own lines are of a hole on one atom near the clean slab's middle, which is only 6 Å under its outermost atoms, moved by their initial-state shifts to the mean of that element's atoms there.", "binding_energy_eV": {"Si 2p3/2": {"r²SCAN": 103.57, "HSE06": 103.68, "PBEsol": 103.71}}, "standard_deviation_of_those_atoms'_levels_in_r²SCAN_eV": {"Si": 0.15}, "electronic_permittivity_in_the_slab's_middle_in_r²SCAN": 11.3, "change_of_the_vacuum_level_from_the_clean_face's_in_r²SCAN_eV": -0.34}, "lines": [{"line": "Ta 4f7/2", "atom": "Ta1", "which_is": "Ta in Ta(NMe2)5, bonded to 5 N, and to O of the surface", "atoms_like_it_with_itself": 1, "bond_lengths_ang": {"N": [1.98, 2.04, 2.05, 2.06, 2.14], "surface O": [2.55]}, "height_over_the_clean_face's_outermost_heavy_atom_ang": 2.6, "binding_energy_eV": {"r²SCAN": 28.96, "HSE06": 28.92, "PBEsol": 28.44}, "shifts": [{"from": "free Ta(NMe2)5's Ta bonded to 5 N", "eV": {"r²SCAN": -0.42, "HSE06": -0.42, "PBEsol": -0.46}, "initial-state_part_in_r²SCAN_eV": 0.64, "final-state_part_in_r²SCAN_eV": -1.06}], "in_r²SCAN": {"bader_charge_without_and_with_the_hole_e": [2.61, 2.32], "species'_gain_of_bader_electrons_with_the_hole": 0.13, "correction_for_the_hole's_images_already_included_eV": 3.41}}, {"line": "N 1s", "atom": "N2", "which_is": "N in Ta(NMe2)5, bonded to 2 C and Ta", "atoms_like_it_with_itself": 4, "bond_lengths_ang": {"C": [1.45, 1.45], "Ta": [2.06]}, "height_over_the_clean_face's_outermost_heavy_atom_ang": 2.5, "binding_energy_eV": {"r²SCAN": 401.95, "HSE06": 402.0, "PBEsol": 402.12}, "shifts": [{"from": "free Ta(NMe2)5's N bonded to 2 C and Ta (the mean of 5 such atoms, at 402.88 eV in r²SCAN, which lie from 402.74 to 403.32)", "eV": {"HSE06": -0.94, "PBEsol": -0.94}, "initial-state_part_in_r²SCAN_eV": 0.15, "final-state_part_in_r²SCAN_eV": -1.08}], "in_r²SCAN": {"bader_charge_without_and_with_the_hole_e": [-1.26, -1.19], "species'_gain_of_bader_electrons_with_the_hole": 0.12, "range_of_the_like_atoms'_initial-state_shifts_from_this_one_eV": [-0.05, 0.08], "correction_for_the_hole's_images_already_included_eV": 3.38}}, {"line": "N 1s", "atom": "N3", "which_is": "N in Ta(NMe2)5, bonded to 2 C and Ta", "atoms_like_it_with_itself": 1, "bond_lengths_ang": {"C": [1.45, 1.46], "Ta": [1.98]}, "height_over_the_clean_face's_outermost_heavy_atom_ang": 4.5, "binding_energy_eV": {"r²SCAN": 402.67, "HSE06": 402.73, "PBEsol": 402.8}, "shifts": [{"from": "free Ta(NMe2)5's N bonded to 2 C and Ta (the mean of 5 such atoms, at 402.88 eV in r²SCAN, which lie from 402.74 to 403.32)", "eV": {"HSE06": -0.21, "PBEsol": -0.25}, "initial-state_part_in_r²SCAN_eV": 0.78, "final-state_part_in_r²SCAN_eV": -1.0}], "in_r²SCAN": {"bader_charge_without_and_with_the_hole_e": [-1.26, -1.19], "species'_gain_of_bader_electrons_with_the_hole": 0.12, "correction_for_the_hole's_images_already_included_eV": 3.58}}, {"line": "C 1s", "atom": "C4", "which_is": "C in Ta(NMe2)5, bonded to 3 H and N", "atoms_like_it_with_itself": 10, "bond_lengths_ang": {"H": [1.09, 1.1, 1.1], "N": [1.45]}, "height_over_the_clean_face's_outermost_heavy_atom_ang": 3.3, "binding_energy_eV": {"r²SCAN": 289.77, "HSE06": 289.77, "PBEsol": 289.73}, "shifts": [{"from": "free Ta(NMe2)5's C bonded to 3 H and N", "eV": {"r²SCAN": -0.9, "HSE06": -0.92, "PBEsol": -0.92}, "initial-state_part_in_r²SCAN_eV": 0.1, "final-state_part_in_r²SCAN_eV": -1.0}], "in_r²SCAN": {"bader_charge_without_and_with_the_hole_e": [0.52, -0.75], "species'_gain_of_bader_electrons_with_the_hole": 0.1, "range_of_the_like_atoms'_initial-state_shifts_from_this_one_eV": [-0.21, 0.36], "correction_for_the_hole's_images_already_included_eV": 3.46}}, {"line": "O 1s", "atom": "O5", "which_is": "surface O bonded to H and Si, and to Ta of the species", "atoms_like_it_with_itself": 1, "bond_lengths_ang": {"H": [0.97], "Si": [1.69], "species Ta": [2.55]}, "height_over_the_clean_face's_outermost_heavy_atom_ang": 0.1, "binding_energy_eV": {"r²SCAN": 536.6, "HSE06": 536.56, "PBEsol": 536.5}, "in_r²SCAN": {"bader_charge_without_and_with_the_hole_e": [-1.47, -0.92], "correction_for_the_hole's_images_already_included_eV": 3.06}}], "agreement_of_the_functionals": {"shifts_whose_sign_they_agree_on": 4, "shifts_whose_sign_they_disagree_on": 0, "their_mean_span": "0.02 eV, or 4% of the shifts' mean size"}, "clean_face's_top_atoms'_binding_energies_in_r²SCAN_eV": ["O bonded to H and Si, 0.0 Å deep: 536.60"], "structure": {"about": "In Å, with z along the outward normal. The atoms with lines are numbered, and the rest of the species and the slab's nearest atoms follow.", "cell_ang": [[10.872, 0.0, 0.0], [0.0, 10.872, 0.0], [0.0, 0.0, 27.0]], "atoms": ["Ta1 0.00 0.00 0.00", "N2 1.96 0.63 -0.01", "N3 -0.53 0.01 1.91", "C4 2.44 1.78 0.73", "O5 0.71 0.14 -2.44", "C 3.10 -0.08 -0.57", "H 3.07 2.43 0.11", "H 1.61 2.38 1.11", "H 3.05 1.47 1.59", "H 2.78 -1.00 -1.06", "H 3.83 -0.34 0.21", "H 3.64 0.54 -1.30", "C -1.80 2.47 0.22", "N -0.53 1.96 -0.27", "C 0.14 2.99 -1.04", "H -1.64 3.32 0.91", "H -2.36 1.70 0.75", "H -2.42 2.85 -0.60", "H 1.14 2.70 -1.32", "H 0.21 3.93 -0.46", "H -0.42 3.23 -1.95", "C 0.50 -2.98 -0.94", "N 0.66 -1.93 0.03", "C 1.58 -2.37 1.07", "H 0.06 -2.59 -1.86", "H -0.16 -3.79 -0.58", "H 1.46 -3.45 -1.19", "H 1.18 -3.24 1.61", "H 1.76 -1.57 1.80", "H 2.55 -2.67 0.65", "C -0.49 1.16 2.80", "C -0.93 -1.16 2.67", "H -0.21 2.06 2.26", "H 0.24 1.00 3.60", "H -1.47 1.33 3.27", "H -1.95 -1.05 3.06", "H -0.88 -2.06 2.06", "H -0.27 -1.30 3.54", "C -2.80 -1.19 -0.14", "N -1.75 -0.68 -1.04", "C -2.36 0.18 -2.04", "H -2.41 -1.98 0.50", "H -3.23 -0.40 0.50", "H -3.62 -1.62 -0.73", "H -2.98 -0.40 -2.73", "H -3.01 0.94 -1.60", "H -1.59 0.70 -2.62", "H 1.39 0.74 -2.10", "Si 1.00 -0.35 -4.04", "H -1.92 -2.08 -1.97", "H 8.40 3.10 -2.71", "H 3.11 -2.47 -2.73", "H 5.66 0.34 -2.70", "O 3.18 2.83 -2.58", "O -2.33 -2.84 -2.51", "H 3.73 3.51 -2.16", "H 11.20 5.67 -2.72", "Si -1.79 -3.10 -4.04", "Si 5.35 0.69 -4.11", "Si 10.82 6.08 -4.10", "Si 2.70 -2.08 -4.11", "Si 8.06 3.42 -4.13", "Si -0.85 -1.27 -5.21", "Si 7.17 1.60 -5.30", "Si 1.87 1.45 -5.31", "Si 3.66 2.41 -4.13", "H -4.44 -4.68 -2.14", "Si 9.89 4.31 -5.32"]}, "run_times": ["the ground state of a slab in VASP, in PBEsol and then r²SCAN, with its answer to a field (130 atoms): 743 s on 16 vCPUs (AMD EPYC).", "the ground state of a slab in VASP, in PBEsol and then r²SCAN and then HSE06 (130 atoms): 603 s on 16 vCPUs (Intel Xeon).", "a core hole of a slab in VASP, in PBEsol and then r²SCAN, 5 runs (130 atoms): 332 to 455 s each on 16 vCPUs (AMD EPYC, Intel Xeon).", "a core hole of a slab in VASP, in PBEsol and then r²SCAN and then HSE06, 5 runs (130 atoms): 454 to 762 s each on 16 vCPUs (AMD EPYC, Intel Xeon)."]}